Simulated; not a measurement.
{"formula": "K3Fe(SO4)3", "space_group": "R-3", "property": "Bader charges", "method": {"name": "r²SCAN+U (U = 2.5 eV on Fe), with Bader's analysis of the density", "program": "our DFT code", "known_error": "In our tests on over 100 crystals, our DFT code's and VASP's mean charges of an element differed by 0.01 e in the median, and by about 0.3 e at most, in perchlorates, where our DFT code's match a calculation with all the electrons."}, "notes": ["A Bader charge is not an oxidation state: in a salt it's usually smaller, and in an alloy it also counts how the atoms share the space.", "Our own script averages the atoms' charges, and gives any maximum of the density on a bond between two like atoms of a non-metal or metalloid to those atoms.", "The remaining notes are on the crystal's structure and ground state.", "In our tests on oxides, the gap in r²SCAN with a U missed measured ones by 0.5 eV on average, and was about as often too wide as too narrow.", "r²SCAN+U can choose the wrong magnetic order, or give one to a crystal that really has none."], "structure": {"cell": {"a": 14.555, "c": 9.223}, "sites": [["K", "18f", 0.0281, 0.4428, 0.3061], ["Fe", "3a", 0, 0, 0], ["Fe", "3b", 0, 0, 0.5], ["S", "18f", 0.0214, 0.1728, 0.2466], ["O", "18f", 0.0187, 0.8943, 0.6183], ["O", "18f", 0.0257, 0.8996, 0.8812], ["O", "18f", 0.024, 0.7571, 0.7528], ["O", "18f", 0.0925, 0.8635, 0.2422]], "relaxed_in": "r²SCAN+U (U = 2.5 eV on Fe)", "starting_structure": "a guess, made by putting other elements into another crystal's structure, and relaxing or resizing it with learned potentials"}, "values": {"mean_charges_e": {"K": 0.9, "Fe": 2.06, "S": 4.08, "O": -1.42}, "mean_basin_volumes_Å3": {"K": 20.5, "Fe": 7.6, "S": 3.6, "O": 16.6}}, "ground_state": {"method": "r²SCAN+U", "program": "our DFT code", "energy_above_hull_meV_per_atom": 0, "magnetic_order": "ferrimagnetic"}, "notes_on_the_results": {"notes": ["The remaining notes are on the crystal's structure and ground state.", "Its opposed Fe moments are equal, as in an antiferromagnet, and it counts as ferrimagnetic only because no symmetry relates their sites."]}, "run_times": {"this_property": ["Our DFT code, r²SCAN+U single point with Bader charges (38 atoms, 80 k-points, spin-polarised): 54 s on 16 vCPUs (Intel Xeon)."]}}